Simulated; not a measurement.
{"formula": "NaYCoCl6", "space_group": "P-31c", "property": "effective masses", "method": {"name": "r²SCAN+U+rVV10 without spin–orbit coupling or phonons, as the bare bands' conductivity masses, averaged over each edge's carriers at 300 K", "program": "The DFT code and BoltzTraP2 26.3.1"}, "notes": ["A carrier's mass is the harmonic mean over directions.", "The distance to the next band is the least at one k-point, among the states within 0.1 eV of the edge.", "The moments are held in their order, which a real crystal may have lost at 300 K. Another order, even of nearly the same energy, can halve or double a heavy mass.", "Values are capped at 50 mₑ. A heavier mass is only rough, and the interpolation's noise can make it far too light.", "These masses can depend strongly on the U, and with the same U two codes differed by a quarter in one of our tests. Real carriers in such a crystal may hop as small polarons, which are left out.", "The remaining notes are on the crystal's structure and ground state.", "In our tests on five chlorides and bromides, the gap in r²SCAN with a U was up to 1.5 eV too narrow.", "r²SCAN+U+rVV10 can choose the wrong magnetic order, or give one to a crystal that really has none."], "caution": "Some of these results are doubtful; see the notes after them.", "values": {"electron_mass_mₑ": "over 50", "electron_masses_by_direction_mₑ": {"in the ab plane": "over 50", "along c": "over 50"}, "electron_density_of_states_mass_mₑ": 23, "effective_density_of_conduction_states_at_300_K_per_cm3": 2.7e+21, "conduction_bottom_at": "K", "distance_to_the_next_conduction_band_of_its_spin_eV": 0.71, "hole_mass_mₑ": 18, "hole_masses_by_direction_mₑ": {"in the ab plane": 14, "along c": 35}, "hole_density_of_states_mass_mₑ": 18, "effective_density_of_valence_states_at_300_K_per_cm3": 1.9e+21, "valence_top_at": "M", "distance_to_the_next_valence_band_of_its_spin_eV": 0.0}, "structure": {"cell": {"a": 6.522, "c": 11.986}, "sites": [["Na", "2b", 0, 0, 0], ["Y", "2c", "1/3", "2/3", 0.25], ["Co", "2d", "2/3", "1/3", 0.25], ["Cl", "12i", 0.0206, 0.3626, 0.6315]], "relaxed_in": "r²SCAN+U+rVV10 (U = 2.3 eV on Co)", "starting_structure": "a calculated one from the Alexandria database"}, "ground_state": {"method": "r²SCAN+U+rVV10", "program": "dft", "energy_above_hull_meV_per_atom": 14, "magnetic_order": "antiferromagnetic", "kind_of_order_is_decided_in_this_method": false}, "notes_on_the_results": {"notes": ["Electrons, whose edge lies at K: 160 mₑ in the ab plane and 2600 along c, with a harmonic mean of 230. Their density-of-states mass, with all bands and valleys, is 22.7 mₑ. At the edge's own wavevector, the next band of its spin lies 0.73 eV higher. Among the states within 0.1 eV of the edge, that vertical distance falls to about 0.71 eV.", "The valence band comes within 0.02 eV of its top at K too.", "The remaining notes are on the crystal's structure and ground state.", "The magnetic order is undecided, since the lowest states are too close to rank with confidence."], "on_the_method": {"known_error": "We have no test on magnets or on bands as narrow as its electrons' and holes', whose masses depend strongly on the functional and the U, and whose real carriers often hop as small polarons."}}, "run_times": {"this_property": ["r²SCAN+U+rVV10 single point with band energies, 5 runs (18 atoms, 144 k-points, spin-polarised): from 20 s (bands at 2 k-points) to 2.6 min (bands at 320 k-points) on 16 vCPUs (Intel Xeon), summing to 7.1 min.", "BoltzTraP2, band interpolation and Boltzmann transport (18 atoms, 20 bands, 98 irreducible k-points): 7 s on 4 vCPUs (Intel Xeon).", "Together these used 1.9 vCPU-hours."]}}